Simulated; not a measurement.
{"formula": "CaHf2TiN4", "space_group": "Imma", "property": "plasma frequency and Fermi velocity", "method": {"name": "r²SCAN", "program": "The DFT code and BoltzTraP2 26.3.1", "known_error": "In our tests on 28 metals, its plasma frequencies missed the measured ones by 13% in the median and were mostly too high, most of all in the magnets Fe and FeSn, at 1.7 and 2.6 times the measured."}, "notes": ["BoltzTraP2 interpolated the bands from 12495 irreducible k-points. The sums over the Fermi surface are at 300 K, without spin–orbit coupling. The plasma frequency is Drude's, unscreened. All electrons are taken to have one mean free path λ, which isn't calculated. Correlations that make electrons heavier are left out.", "These are the figures of the magnetic order that is given, and can change much with that order."], "caution": "The crystal's structure or ground state is in some doubt; see the notes after the results.", "values": {"plasma_frequency_eV": 4.06, "rms_fermi_velocity_1e5_m_per_s": 5.08, "resistivity_times_mean_free_path_1e-16_ohm_m2": 16.2, "lowest_plasma_frequency_eV": 3.73, "highest_plasma_frequency_eV": 4.54, "resistivity_times_mean_free_path_along_best_axis_1e-16_ohm_m2": 13.5, "resistivity_times_mean_free_path_along_worst_axis_1e-16_ohm_m2": 18.4}, "structure": {"cell": {"a": 6.376, "b": 6.469, "c": 9.062}, "sites": [["Ca", "4c", 0.25, 0.25, 0.25], ["Hf", "4a", 0, 0, 0], ["Hf", "4d", 0.25, 0.25, 0.75], ["Ti", "4b", 0, 0, 0.5], ["N", "8h", 0, 0.0187, 0.7499], ["N", "8i", 0.2496, 0.25, 0.5074]], "relaxed_in": "r²SCAN", "starting_structure": "a calculated one from the Alexandria database"}, "ground_state": {"method": "r²SCAN", "program": "dft", "energy_above_hull_meV_per_atom": 102, "magnetic_order": "antiferromagnetic", "kind_of_order_is_decided_in_this_method": false}, "notes_on_the_results": {"notes": ["The plasma frequency is 4.54 eV along c, 3.84 along a and 3.73 along b, with a root mean square of 4.06. On their own k-mesh, these sums have 0.28 states per eV and atom at the Fermi level.", "The resistivity times λ is 13.5 × 10⁻¹⁶ Ω m² along c, 17.6 along a and 18.4 along b, with a harmonic mean of 16.2.", "The remaining notes are on the crystal's structure and ground state.", "The magnetic order is undecided, since the lowest states are too close to rank with confidence. Only some starts reach its moments, and DFT often gives such a metal moments that the real one lacks, so this one's may not be real."]}, "run_times": {"this_property": ["r²SCAN single point with band energies, 59 runs (32 atoms, 256 k-points, spin-polarised): from 1.8 min (bands at 381 k-points) to 8.7 min (bands at 403 k-points) on 16 vCPUs, summing to 4.7 h.", "BoltzTraP2, band interpolation and Boltzmann transport, 5 runs (32 atoms, 20 bands): from 6 s (45 irreducible k-points) to 20 s (1,733 irreducible k-points) on 4 vCPUs (AMD EPYC), summing to 47 s.", "BoltzTraP2, band interpolation and Boltzmann transport, 2 runs (32 atoms, 20 bands): 67 s (4,575 irreducible k-points) and 7.6 min (12,495 irreducible k-points) on 32 vCPUs (AMD EPYC).", "Together these used 79 vCPU-hours."]}}